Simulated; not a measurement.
{"formula": "CaCm(PO4)2", "space_group": "P-1", "property": "magnetic ground state among collinear orders", "method": {"name": "r²SCAN", "program": "dft", "known_error": "On compounds of Ce, Yb and the actinides in our tests, it told rightly whether a magnet has a net moment or is an antiferromagnet in 29 of 41, and gave moments to 30 of 43 that have no magnetic order."}, "notes": ["The moments are spins alone, and a site's is that within a sphere whose radius is about 0.4 of its atom's shortest bond.", "A label such as O1 counts that element's sites, in the structure's order.", "The values with spin–orbit coupling rest on a further run, with no atom moved and the spins started along c. All the others leave it out.", "The polarisation is averaged over about 0.1 eV.", "Nearly all the compounds of Cm from which the hull is built are copies of like elements' compounds, so a missing competing phase is likelier than usual.", "A partly filled 5f shell has several states in r²SCAN, and a calculation can end in one that is up to 0.1 eV per atom above the lowest, with another gap and another ranking of the magnetic orders.", "The moments on curium are the spins alone, without the orbital moment, which opposes the spin and is usually as large or larger. The real moments on curium, and their order, may be quite different, or they may vanish.", "The fillings of the 5f orbitals in these states weren't compared, so some of the difference between them may not be a coupling of the spins.", "r²SCAN can choose the wrong magnetic order in a metal."], "caution": "Some of these results are doubtful; see the notes after them.", "structure": {"cell": {"a": 6.385, "b": 6.643, "c": 6.898, "alpha": 88.9, "beta": 88.74, "gamma": 76.45}, "sites": [["Ca", "2i", 0.0887, 0.2218, 0.1482], ["Cm", "2i", 0.3913, 0.2748, 0.6645], ["P", "2i", 0.1157, 0.6964, 0.3403], ["P", "2i", 0.3916, 0.8012, 0.8347], ["O", "2i", -0.0054, 0.3872, 0.8256], ["O", "2i", 0.0607, 0.2434, 0.5019], ["O", "2i", 0.2014, 0.9811, 0.8866], ["O", "2i", 0.22, 0.8751, 0.2804], ["O", "2i", 0.2946, 0.6165, 0.7969], ["O", "2i", 0.3148, 0.532, 0.4088], ["O", "2i", 0.4359, 0.25, 0.0091], ["O", "2i", 0.5019, 0.1231, 0.3477]], "relaxed_in": "r²SCAN", "starting_structure": "a guess, made by putting other elements into another crystal's structure, with its cell estimated from like compounds, by learned potentials and a fit to DFT's volumes"}, "values": {"magnetic_order": "ferromagnetic", "kind_of_order_is_decided_in_this_method": true, "net_moment_μB_per_formula_unit": 6.0, "magnetisation_T": 0.49, "site_moments_μB": {"Cm": 6.3, "O1": -0.04, "O2": -0.07, "O3": -0.1, "O4": -0.12, "O5": -0.09, "O6": -0.06, "O7": -0.06, "O8": -0.06}, "spin_polarisation_at_fermi_level_percent": 100, "whole_band_gap_of_the_insulating_spin_eV": 4.23, "with_spin_orbit": {"sizes_of_spin_moments_μB": {"Cm": 6.03}, "net_spin_moment_μB_per_formula_unit": 5.82}, "without_it_on_the_same_k_points": {"sizes_of_spin_moments_μB": {"Cm": 6.3}, "net_spin_moment_μB_per_formula_unit": 6.0}, "list_of_orders": [{"order": "parallel spins", "energy_meV_per_magnetic_atom": 0}, {"order": "spins opposed in none of the Cm–Cm pairs at 4.19 Å, none at 4.27 Å, half at 5.68 Å and half at 5.83 Å", "energy_meV_per_magnetic_atom": 28}, {"order": "spins opposed in none of the Cm–Cm pairs at 4.19 Å, none at 4.27 Å, none at 5.68 Å and all at 5.83 Å", "energy_meV_per_magnetic_atom": 31}, {"order": "spins opposed in none of the Cm–Cm pairs at 4.19 Å, none at 4.27 Å, all at 5.68 Å and none at 5.83 Å", "energy_meV_per_magnetic_atom": 38}, {"order": "spins opposed in all of the Cm–Cm pairs at 4.19 Å, none at 4.27 Å, all at 5.68 Å and none at 5.83 Å", "energy_meV_per_magnetic_atom": 53}]}, "ground_state": {"method": "r²SCAN", "program": "dft", "energy_above_hull_meV_per_atom": 80}, "notes_on_the_results": {"notes": ["By their coarse meshes of k-points, the list's energies can be several meV off.", "This is the lowest state found from 17 collinear starts. The list's distances and energies, per Cm, are from rougher runs with fewer k-points, on the structure relaxed from parallel spins. With the two compared states relaxed and with the full k-points, the best other state of short period (spins opposed in none of the pairs at 4.19 Å, none at 4.27 Å, none at 5.68 Å and all at 5.83 Å) lies 29 meV per Cm higher. An order that turns over less often, as with two layers up and two down, or unevenly, as with one spin in four, lies closer to parallel spins, at +25 meV per Cm with the full k-points, but isn't counted as the best other state. The list leaves out further states, from +48 up.", "The ground state's Fermi level lies about 0.2 eV below a gap of about 3.7 eV, with 2 holes between them for every 24 atoms. It is a half-metal, with its gap in the minority spin. r²SCAN puts the filled 5f levels of curium too high and the empty ones too low, which can close a gap, and then makes its magnetic order and spin polarisation unreliable. Such salts are usually insulators, so the real crystal may well have a gap."]}}